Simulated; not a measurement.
{"molecule": "MoO(acac)", "what": "The cross section and rate for the ionisation of (acetylacetonato)oxomolybdenum by electrons, with its polarisability, in the gas", "formula": "C5H7MoO3", "ligands": {"acac": "acetylacetonato"}, "about": "Each species is calculated as one molecule in vacuum, in its lowest form found. Molecules are chosen to fill series, and some have never been made.", "series": ["The ions of Mo(O)X, in the gas", "The ions of MoOₙ(acac), in the gas", "The ions of MoO(acac)ₙ, in the gas"], "method": {"structure": "The lowest form found of the neutral, a doublet, from starts that the learned potential OrbMol-v2 proposed. It was relaxed in ωB97X-D3(BJ), in PySCF.", "cross_section": "The binary-encounter-Bethe (BEB) model of Kim and Rudd (Phys. Rev. A 50, 3954), a formula with no fitted constant, on the binding and kinetic energies of Hartree–Fock orbitals from PySCF 2.15.1. Those are in def2-TZVP. The level with the largest share (97%) of the orbital that ωB97X-D3(BJ)'s ion lacks is moved to ωB97M-V's vertical ionisation energy, as is any that lies above that, and the others keep Hartree–Fock's energies, which are often too deep. The rates depend strongly on those levels, so they're rougher than the peak. It's the total over all the ions that a collision gives, but leaves out excitation followed by autoionisation. Orbitals of like energies are listed together. Atoms beyond Ne have that basis uncontracted, and SBKJC core potentials, after Huo and Kim (Chem. Phys. Lett. 319, 576). Ionisation from those cores is left out.", "on_G₀W₀'s_levels": "The same sum, on ωB97X-D3(BJ)'s orbitals in that basis, with their binding energies from PySCF's G₀W₀ (density-fitted, by analytic continuation), and with no level moved. Each estimates a band of the photoelectron spectrum, without spin–orbit coupling, though beyond about 20 eV a real band often breaks up into satellites. Levels that DFT puts deeper than 40 eV only keep DFT's energies, and are marked so. A level's make-up is Löwdin's, in the free atoms' orbitals. Each spin has levels of its own, which only roughly stand for the ion's multiplets.", "dipole_and_polarisability": "ωB97M-V without its VV10 term, in PySCF, with all electrons in x2c-TZVPPall and diffuse functions. The polarisability is the electronic part alone, from the dipole in small static fields."}, "checks_against_measurements": ["On 1 measured peak cross section of a transition metal's compound, BEB on Hartree–Fock's levels is off by 0.30 Å² (2.0%), but that is too few to judge. BEB on G₀W₀'s levels is off by 9.7%.", "The rates, and the cross sections away from the peak, aren't checked.", "On 23 measured first photoelectron bands of transition metals' compounds (mostly closed shells), G₀W₀ is off by a mean of 0.25 eV (2.6%) and at most 0.7 eV, which passes the limit of 5% that was set beforehand. Their deeper levels aren't checked.", "On 16 measured polarisabilities (of hydrides, halides, three metallocenes and OsO4), ωB97M-V is off by a mean of 0.31 Å³ (3.6%), which passes the limit of 6% that was set beforehand, as do its trends. It had no case like this one, so this counts as unchecked."], "doubts": ["Some of these results are doubtful; see the notes after them."], "vertical_ionisation_energy_eV": {"ωB97M-V": 6.55, "PBE0-D3(BJ)": 6.54, "r²SCAN-D4": 6.57, "B2GP-PLYP-D3(BJ)": 6.5}, "Hartree–Fock_orbitals_[binding_eV,kinetic_eV,electrons]": [[7.8, 53.8, 1, "moved to the ionisation energy"], [8.3, 53.9, 1], [8.6, 45.8, 1], [10.1, 37.3, 2], [11.9, 58.8, 1], [12.2, 51.0, 1], [12.2, 60.2, 1], [12.5, 67.3, 2], [12.9, 55.4, 1], [13.5, 53.3, 2], [14.5, 55.2, 2], [14.8, 44.7, 2], [15.1, 37.9, 2], [15.5, 32.5, 2], [15.9, 31.3, 2], [16.0, 41.4, 2], [16.8, 33.3, 2], [17.1, 48.1, 2], [17.4, 33.6, 2], [18.9, 38.0, 2], [19.6, 49.9, 2], [20.9, 54.0, 2], [22.7, 47.6, 2], [26.7, 37.6, 2], [28.2, 40.6, 2], [29.6, 45.9, 2], [31.7, 82.1, 2], [38.2, 70.6, 4], [49.0, 50.5, 2], [51.3, 49.5, 4], [81.6, 32.7, 2], [307.3, 435.9, 10], [559.4, 794.4, 6]], "BEB_cross_section_Å²": {"8 eV": 0.181, "10 eV": 0.652, "12 eV": 1.39, "15 eV": 2.86, "20 eV": 6.44, "30 eV": 12.3, "50 eV": 17.7, "70 eV": 19.3, "100 eV": 19.4, "200 eV": 16.0, "500 eV": 9.74, "1000 eV": 5.99}, "its_peak": {"eV": 84, "Å²": 19.5}, "BEB_rate_coefficient_for_Maxwellian_electrons_m³_per_s": {"kT = 2 eV": {"value": 8.7e-16, "with_the_methods'_highest_and_lowest_ionisation_energies": [8.6e-16, 8.8e-16]}, "kT = 3 eV": {"value": 4.9e-15, "with_the_methods'_highest_and_lowest_ionisation_energies": [4.9e-15, 4.9e-15]}, "kT = 5 eV": {"value": 2.6e-14, "with_the_methods'_highest_and_lowest_ionisation_energies": [2.6e-14, 2.6e-14]}, "kT = 10 eV": {"value": 1.3e-13, "with_the_methods'_highest_and_lowest_ionisation_energies": [1.3e-13, 1.3e-13]}}, "on_G₀W₀'s_levels": {"G₀W₀_levels_[binding_eV,kinetic_eV,electrons,make-up]": [[6.3, 49.7, 1, "83% Mo 4d"], [6.7, 51.2, 1, "85% Mo 4d"], [7.4, 45.9, 1, "81% Mo 4d"], [9.4, 41.4, 2, "62% C 2p, 32% O 2p"], [10.7, 62.9, 2, "75% O 2p, 21% C 2p"], [11.0, 67.4, 2, "79% O 2p"], [11.9, 54.8, 2, "72% O 2p, 20% Mo 4d"], [12.2, 54.4, 2, "59% O 2p"], [12.8, 59.5, 2, "57% O 2p"], [13.1, 45.9, 2, "49% O 2p, 29% C 2p"], [13.7, 38.5, 2, "40% C 2p, 31% O 2p"], [14.1, 34.9, 2, "50% C 2p, 32% H 1s"], [14.5, 34.1, 1, "55% C 2p, 31% H 1s"], [14.5, 38.1, 3, "51% C 2p, 27% H 1s"], [15.0, 46.8, 2, "50% C 2p, 37% O 2p"], [15.2, 33.5, 2, "53% C 2p, 24% O 2p"], [15.5, 33.6, 2, "56% C 2p, 28% O 2p"], [16.6, 36.9, 2, "52% C 2p, 21% O 2p"], [17.2, 50.0, 2, "41% O 2p, 40% C 2p"], [18.3, 55.1, 2, "46% O 2p"], [19.8, 48.6, 2, "34% C 2p, 27% C 2s"], [23.0, 38.5, 2, "44% C 2s, 30% C 2p"], [24.2, 41.4, 2, "48% C 2s, 21% C 2p"], [25.0, 46.6, 2, "54% C 2s, 21% C 2p"], [26.8, 84.1, 2, "80% O 2s"], [32.0, 71.3, 4, "58% O 2s"], [44.3, 50.3, 2, "98% Mo 4p", "DFT's"], [45.3, 50.1, 2, "99% Mo 4p", "DFT's"], [46.6, 49.1, 2, "92% Mo 4p", "DFT's"], [72.3, 33.0, 2, "97% Mo 4s", "DFT's"], [280.8, 435.5, 10, "99% C 1s", "DFT's"], [523.4, 793.8, 6, "100% O 1s", "DFT's"]], "BEB_cross_section_Å²": {"8 eV": 0.472, "10 eV": 1.28, "12 eV": 2.33, "15 eV": 4.57, "20 eV": 9.33, "30 eV": 16.2, "50 eV": 22.0, "70 eV": 23.4, "100 eV": 23.1, "200 eV": 18.8, "500 eV": 11.3, "1000 eV": 6.88}, "its_peak": {"eV": 78, "Å²": 23.5}, "BEB_rate_coefficient_for_Maxwellian_electrons_m³_per_s": {"kT = 2 eV": 1.6e-15, "kT = 3 eV": 8e-15, "kT = 5 eV": 3.9e-14, "kT = 10 eV": 1.7e-13}, "agreement": "Its first level, at 6.29 eV, is 4% below ωB97M-V's vertical ionisation energy without its spin–orbit shift. Its peak is 20% above that on Hartree–Fock's levels, and its rate at kT = 3 eV is 64% above theirs."}, "in_ωB97M-V": {"dipole_moment_D": 5.12, "mean_polarisability_Å³": 17.9}, "atoms_in_ωB97X-D3(BJ)_Å": "Mo 0.000 0.000 0.000; O 0.267 -1.087 -1.225; C 1.117 3.868 1.543; C 0.405 2.543 1.469; O 0.716 1.810 0.452; C -0.523 2.168 2.455; C -1.254 0.969 2.505; C -2.221 0.701 3.629; O -1.163 0.028 1.625; H 0.899 4.451 0.635; H 2.205 3.697 1.568; H 0.822 4.448 2.426; H -0.694 2.880 3.263; H -1.927 -0.223 4.152; H -2.259 1.528 4.349; H -3.228 0.535 3.214", "notes_on_the_results": {"doubts": ["The quartet of MoO(acac) lies too close to its doublet to be sure of its spin."]}, "run_times": ["ωB97X-D3(BJ) relaxations of a neutral species, with its vibrations, and its single points in four functionals and with spin–orbit coupling, and its ions at that structure, its Hartree–Fock orbitals and its dipole in small fields, in PySCF (16 atoms): 3,287 s on 8 vCPUs (AMD EPYC).", "ωB97X-D3(BJ) single points of a neutral and its cation, with the neutral's Hartree–Fock orbitals and G0W0 levels, in PySCF (16 atoms): 469 s on 8 vCPUs (AMD EPYC)."]}